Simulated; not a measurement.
{"formula": "Ta3Nb4Au2", "space_group": "C2/m", "property": "electric field gradients and quadrupole couplings", "method": {"name": "r²SCAN", "program": "dft", "known_error": "These runs use's own PAW data, which differ from the ground state's."}, "notes": ["The gradients are for atoms at rest. Vzz is the tensor's principal value of largest size. A coupling is the size of eQVzz/h, for the isotope's tabulated quadrupole moment Q (Stone, IAEA, INDC(NDS)-0833, 2021). A site's number counts its element's sites in the structure's order.", "Spin–orbit coupling is left out, which can move the gradients at and beside Ta and Au. In our tests it moved some heavy elements' by next to nothing, and Bi's in Bi₂Se₃ by over half."], "values": {"sites": {"Ta1": {"Vzz_1e21_V_per_m2": 10.3, "asymmetry": 0.43, "isotope": "181Ta", "quadrupole_coupling_size_MHz": 788, "highest_NQR_line_MHz": 166}, "Ta2": {"Vzz_1e21_V_per_m2": 14.1, "asymmetry": 0.6, "isotope": "181Ta", "quadrupole_coupling_size_MHz": 1083, "highest_NQR_line_MHz": 223}, "Nb1": {"Vzz_1e21_V_per_m2": 5.94, "asymmetry": 0.13, "isotope": "93Nb", "quadrupole_coupling_size_MHz": 45.9, "highest_NQR_line_MHz": 7.64}, "Nb2": {"Vzz_1e21_V_per_m2": -4.53, "asymmetry": 0.34, "isotope": "93Nb", "quadrupole_coupling_size_MHz": 35.0, "highest_NQR_line_MHz": 5.79}, "Au": {"Vzz_1e21_V_per_m2": 11.5, "asymmetry": 0.35, "Vzz_axis": "along b", "isotope": "197Au", "quadrupole_coupling_size_MHz": 152, "highest_NQR_line_MHz": 77.3}}}, "structure": {"cell": {"a": 10.061, "b": 3.503, "c": 9.582, "beta": 108.28}, "sites": [["Ta", "2a", 0, 0, 0], ["Ta", "4i", 0.3389, 0, 0.4499], ["Nb", "4i", 0.0036, 0, 0.6689], ["Nb", "4i", 0.339, 0, 0.1042], ["Au", "4i", 0.3268, 0, 0.7729]], "relaxed_in": "r²SCAN", "starting_structure": "a calculated one from the Alexandria database"}, "ground_state": {"method": "r²SCAN", "program": "dft", "energy_above_hull_meV_per_atom": 94, "magnetic_order": "none"}, "notes_on_the_results": {"notes": ["By Löwdin's projections in the DFT code, Au's d orbitals hold 9.43 electrons, and dxy + dx²−y² − (dxz + dyz)/2 − dz² is −0.03, with z along the axis of Vzz. These counts move charge from anions to cations, so they compare only between sites with like neighbours, and to about 0.03 electron. A positive imbalance makes Vzz more positive, but uneven p orbitals, which aren't counted, often outweigh it.", "The gradient at Au is less sure than the known error says. Those of linear gold(I) were 11 to 38% too small, and those of square-planar gold(III) up to 1.9 mm/s off, most of all where the measured one is near zero.", "At Ta1, Ta2, Nb1 and Nb2, a coarser mesh of k-points may change the gradient by up to a quarter, or by 0.04 × 10²¹ V/m² where it is small."]}, "run_times": {"this_property": ["r²SCAN single point with electric field gradients (9 atoms, 2,541 k-points): 67 s on 16 vCPUs (Intel Xeon).", "r²SCAN single point with electric field gradients on a coarser k-mesh as a check (9 atoms, 1,152 k-points): 3.2 min on 4 vCPUs (Intel Xeon).", "r²SCAN single point (9 atoms, 675 k-points): 26 s on 16 vCPUs (Intel Xeon).", "Together these used 38 vCPU-minutes."]}}